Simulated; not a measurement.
{"formula": "CuFeCr4Se8", "space_group": "F-43m", "property": "Bader charges", "method": {"name": "r²SCAN, with Bader's analysis of the density", "program": "our DFT code", "known_error": "In our tests on over 100 crystals, our DFT code's and VASP's mean charges of an element differed by 0.01 e in the median, and by about 0.3 e at most, in perchlorates, where our DFT code's match a calculation with all the electrons."}, "notes": ["Sites are numbered by element in the order of the structure's list, and are given only where an element's atoms differ by 0.05 e or more.", "A Bader charge is not an oxidation state: in a salt it's usually smaller, and in an alloy it also counts how the atoms share the space.", "Our own script averages the atoms' charges, and gives any maximum of the density on a bond between two like atoms of a non-metal or metalloid to those atoms.", "The remaining notes are on the crystal's structure and ground state.", "r²SCAN's large moments can open a gap in a chalcogenide or pnictide of Fe, Co or Ni that is really a metal, as FeSe is, though a real gap may also be over twice as wide.", "r²SCAN can choose the wrong magnetic order, or give one to a crystal that really has none."], "structure": {"cell": {"a": 10.448}, "sites": [["Cu", "4a", 0, 0, 0], ["Fe", "4c", 0.25, 0.25, 0.25], ["Cr", "16e", 0.6271, 0.6271, 0.6271], ["Se", "16e", 0.3826, 0.3826, 0.3826], ["Se", "16e", 0.8671, 0.8671, 0.8671]], "relaxed_in": "r²SCAN", "starting_structure": "a calculated one from the Materials Project"}, "values": {"mean_charges_e": {"Cu": 0.48, "Fe": 1.07, "Cr": 1.26, "Se": -0.82}, "charges_of_unlike_sites_e": {"Se1": -0.87, "Se2": -0.78}, "mean_basin_volumes_Å3": {"Cu": 15.3, "Fe": 13.9, "Cr": 10.6, "Se": 26.7}}, "ground_state": {"method": "r²SCAN", "program": "our DFT code", "energy_above_hull_meV_per_atom": 0, "magnetic_order": "ferrimagnetic"}, "run_times": {"this_property": ["Our DFT code, r²SCAN single point with Bader charges (14 atoms, 7×7×7 k-mesh, spin-polarised): 1.9 min on 4 vCPUs (AMD EPYC)."]}}